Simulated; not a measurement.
{"formula": "Ba2GaSi", "space_group": "P2_1/m", "property": "electric field gradients and quadrupole couplings", "method": {"name": "r²SCAN", "program": "dft", "known_error": "In our tests on 74 crystals, none a known magnet or with a U, 83 quadrupole couplings lay typically 10% from the measured ones, but small ones can be far off, and in four salts with nearly degenerate d orbitals Fe's Mössbauer splittings were mostly 1.6 to 3 times too large."}, "notes": ["The gradients are for atoms at rest. Vzz is the tensor's principal value of largest size. A coupling is the size of eQVzz/h, for the isotope's tabulated quadrupole moment Q (Stone, IAEA, INDC(NDS)-0833, 2021). A site's number counts its element's sites in the structure's order.", "The gradients are those of the magnetic state, whose order, uneven filling of the orbitals or slight distortion can give a site a gradient or an asymmetry that the structure's symmetry forbids. Where it makes a site's atoms differ, the largest is given. An NQR line leaves out the hyperfine field of that order, which would split it."], "caution": "Some of these results are doubtful; see the notes after them.", "values": {"sites": {"Ba1": {"Vzz_1e21_V_per_m2": -3.39, "asymmetry": 0.29, "isotope": "137Ba", "quadrupole_coupling_size_MHz": 19.3, "highest_NQR_line_MHz": 9.8}, "Ba2": {"Vzz_1e21_V_per_m2": -2.6, "asymmetry": 0.79, "isotope": "137Ba", "quadrupole_coupling_size_MHz": 14.9, "highest_NQR_line_MHz": 8.16}, "Ga": {"Vzz_1e21_V_per_m2": 3.64, "asymmetry": 0.83, "Vzz_axis": "at 90° to its shortest bond (to Si)", "isotope": "69Ga", "quadrupole_coupling_size_MHz": 15.1, "highest_NQR_line_MHz": 8.35}, "Si": {"Vzz_1e21_V_per_m2": -1.59, "asymmetry": 0.86}}}, "structure": {"cell": {"a": 6.781, "b": 4.299, "c": 9.773, "beta": 108.46}, "sites": [["Ba", "2e", 0.2066, 0.25, 0.4299], ["Ba", "2e", 0.7122, 0.25, 0.93], ["Ga", "2e", 0.6646, 0.25, 0.2772], ["Si", "2e", 0.1622, 0.25, 0.7806]], "relaxed_in": "r²SCAN", "starting_structure": "a calculated one from the Alexandria database"}, "ground_state": {"method": "r²SCAN", "program": "dft", "energy_above_hull_meV_per_atom": 24, "magnetic_order": "ferromagnetic", "kind_of_order_is_decided_in_this_method": false}, "notes_on_the_results": {"notes": ["By Löwdin's projections, Ga's p orbital along the axis of Vzz holds 0.72 electrons, and the two across it 0.76 each on average. These counts move charge from anions to cations, so they compare only between sites with like neighbours, and to about 0.03 electron. In our tests an imbalance of under 0.2 electron followed the gradient poorly.", "At Ba1, Ba2 and Si, a coarser mesh of k-points may change the gradient by up to a quarter, or by 0.04 × 10²¹ V/m² where it is small.", "Where the asymmetry is near 1, Vzz's sign and axis say little.", "The remaining notes are on the crystal's structure and ground state.", "The magnetic order is undecided, since a rougher run with opposed spins, which are slight within the atomic spheres, ended near or below parallel spins and wasn't followed up. DFT often gives a metal weak moments that the real one lacks, so this one's may not be real."]}, "run_times": {"this_property": ["r²SCAN single point with electric field gradients, 2 runs (8 atoms, spin-polarised): 70 s (700 k-points) and 2.3 min (1,500 k-points) on 16 vCPUs (AMD EPYC).", "r²SCAN single point (8 atoms, 324 k-points, spin-polarised): 52 s on 16 vCPUs (AMD EPYC).", "Together these used 70 vCPU-minutes."]}}